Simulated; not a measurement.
{"formula": "Cs4Fe3F10", "space_group": "Cmce", "property": "magnetic ground state among collinear orders", "method": {"name": "r²SCAN+U (U = 2.5 eV on Fe)", "program": "dft", "known_error": "On oxides and halides with a U in our tests, it told rightly whether a magnet has a net moment or is an antiferromagnet in 158 of 184, missed measured ordered moments by 0.3 μB on average, and gave an order to 10 of 11 that really have none. Its competing phases and elements may have used any of our builds. Put on one zero, their energies agreed within 0.13 meV per atom in nine of ten, but about one magnetic run in fifty ended in another state."}, "notes": ["The moments are spins alone, and a site's is that within a sphere whose radius is about 0.4 of its atom's shortest bond.", "A label such as Fe1 counts that element's sites, in the structure's order.", "In our tests on five chlorides and bromides, the gap in r²SCAN with a U was up to 1.5 eV too narrow. We have tested no fluoride, whose gap may be several eV too narrow."], "caution": "Some of these results are doubtful; see the notes after them.", "structure": {"cell": {"a": 6.27, "b": 14.471, "c": 14.219}, "sites": [["Cs", "8f", 0, 0.0385, 0.3613], ["Cs", "8f", 0, 0.2446, 0.1053], ["Fe", "4a", 0, 0, 0], ["Fe", "8f", 0, 0.1252, 0.8468], ["F", "8e", 0.25, 0.3787, 0.25], ["F", "8f", 0, 0.019, 0.1486], ["F", "8f", 0, 0.2423, 0.366], ["F", "16g", 0.2167, 0.101, 0.9657]], "relaxed_in": "r²SCAN+U (U = 2.5 eV on Fe)", "starting_structure": "a measured one from the Crystallography Open Database"}, "values": {"magnetic_order": "antiferromagnetic", "kind_of_order_is_decided_in_this_method": true, "net_moment_μB_per_formula_unit": 0.0, "site_moments_μB": {"Fe1": [3.46, -3.46], "Fe2": [3.38, -3.38], "F2": [0.06, -0.06], "F3": [0.06, -0.06], "F4": [0.06, -0.06]}, "list_of_orders": [{"order": "spins opposed in none of the Fe1–Fe2 pairs at 2.83 Å, all of the Fe2–Fe2 pairs at 4.17 Å and all at 6.47 Å", "energy_meV_per_magnetic_atom": -8.6}, {"order": "the ground state's order (spins opposed in none of the Fe1–Fe2 pairs at 2.83 Å, all of the Fe2–Fe2 pairs at 4.17 Å and none at 6.47 Å)", "energy_meV_per_magnetic_atom": -8.6}, {"order": "spins opposed in half of the Fe1–Fe2 pairs at 2.83 Å, all of the Fe2–Fe2 pairs at 4.17 Å and all at 6.47 Å", "energy_meV_per_magnetic_atom": -6.8}, {"order": "parallel spins", "energy_meV_per_magnetic_atom": 0}]}, "ground_state": {"method": "r²SCAN+U", "program": "dft", "energy_above_hull_meV_per_atom": 8}, "notes_on_the_results": {"notes": ["By their coarse meshes of k-points, the list's energies can be several meV off.", "Spins are parallel out to 2.83 Å, and opposed in all of the Fe2–Fe2 pairs at 4.17 Å and in none at 5.67 Å. The spins form (001) layers 2.2 to 2.8 Å apart, three up and three down. The pairs that F bridges at over 140° are Fe–F–Fe at 4.17 Å (177°), all opposed.", "This is the lowest state found from 17 collinear starts. The list's distances and energies, per Fe, are from rougher runs with fewer k-points, on the structure relaxed from parallel spins. With the full k-points, and relaxed only where that promised a gain, this state lies 8.6 meV per Fe below parallel spins. Relaxing this order promised next to no gain, so its structure is the one to which the parallel start relaxed. The list leaves out further states, from −6.8 up.", "The electrons with a U may settle in several states, and this is the lowest that a search found in this cell."]}}